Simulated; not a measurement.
{"formula": "Na8Ga2O7", "space_group": "P2_1/c", "property": "point defect", "of": {"defect": "Mg on Ga's site", "site": ["Ga", "4e", 0.1927, 0.7158, 0.154]}, "method": {"name": "HSE06 supercell at one k-point, with the atoms held where r²SCAN left them after a search in PBEsol, and corrected for its size", "program": "VASP 6.6.1, with our DFT code for the band gap and the permittivities, and pydefect 0.10.1 for the correction", "known_error": "Only two deep acceptors' levels were checked, which were 0.06 and 0.13 eV deeper than measured; it binds localised holes less deeply than our study in r²SCAN, by up to 2 eV in the widest gaps."}, "notes": ["This Mg has no valence electron left to give once the defect's charge is −1, so at +1 the further holes are on the host's atoms. Only the nearest neighbours are listed, so longer bonds may be left out.", "The remaining notes are on the crystal's structure and ground state.", "The gap in r²SCAN is typically 20 to 30% too narrow, by our tests."], "caution": "Some of these results are doubtful; see the notes after them.", "values": {"host_band_gap_eV": 3.98, "stable_charges": [1, 0, -1], "further_charges_may_be_stable": true, "transition_levels": [{"charges": "+1/0", "above_valence_band_eV": 0.92, "below_conduction_band_eV": 3.06}, {"charges": "0/-1", "above_valence_band_eV": 1.2, "below_conduction_band_eV": 2.77}]}, "structure": {"cell": {"a": 8.611, "b": 10.914, "c": 9.969, "beta": 107.69}, "sites": [["Na", "4e", -0.0002, 0.2321, 0.1277], ["Na", "4e", 0.0687, 0.0281, 0.6434], ["Na", "4e", 0.1596, 0.5039, 0.4828], ["Na", "4e", 0.2132, 0.2502, 0.9294], ["Na", "4e", 0.2435, 0.5539, 0.7904], ["Na", "4e", 0.3824, 0.026, 0.5781], ["Na", "4e", 0.3946, 0.7402, 0.4679], ["Na", "4e", 0.4139, 0.0381, 0.8566], ["Ga", "4e", 0.1927, 0.7158, 0.154], ["Ga", "4e", 0.4068, 0.2026, 0.226], ["O", "4e", 0.0446, 0.6526, 0.6073], ["O", "4e", 0.1729, 0.616, 0.9976], ["O", "4e", 0.1784, 0.6184, 0.3013], ["O", "4e", 0.2503, 0.1757, 0.6834], ["O", "4e", 0.3979, 0.1115, 0.379], ["O", "4e", 0.394, 0.1106, 0.0675], ["O", "4e", 0.3971, 0.7021, 0.7175]], "relaxed_in": "r²SCAN", "starting_structure": "a measured one from the Crystallography Open Database"}, "ground_state": {"method": "r²SCAN", "program": "our DFT code", "energy_above_hull_meV_per_atom": 0, "magnetic_order": "none"}, "notes_on_the_results": {"notes": ["Charges from +1 to −1 were calculated, in a supercell of 68 atoms whose images lie 8.6 Å apart. There, at one mean-value k-point, away from Γ, VASP relaxed 13 defect structures with PBEsol, and then, with r²SCAN, the best at each charge that the defect held. A relaxation stops, often at its first step in the second functional, once it is predicted to gain under 4 meV more in the first or 8 meV in the second, and that gain is counted. One that runs out of steps may have up to 50 meV left. The size correction (after Kumagai and Oba) uses a static permittivity of 7.4 to 9.9 by axis. Of two sites it is on the one that is lowest at a charge of −1, by 0.28 eV in PBEsol. Its other charges were started only there, and on another site its levels may differ.", "VASP then ran HSE06 on three of the defect's structures and on the perfect cell, with the atoms held. Those are the states that were stable in r²SCAN or might become so, and the hybrid hasn't tested any other charge. The valence-band top is the perfect cell's highest level, moved by r²SCAN's step from its k-point to the true top, and the gap of 4.0 eV is HSE06's by our DFT code.", "As the Fermi level rises through the gap, the defect's charge goes from +1 to 0, then −1. (+1/0) lies 0.92 eV above the valence-band top and 3.06 eV below the conduction-band bottom. (0/−1) lies 1.20 eV above the valence-band top and 2.77 eV below the conduction-band bottom.", "Counting from the valence-band top, the study from r²SCAN's energies, in the same gap, has (0/−1) at 1.94 eV. That study's energy at a charge of 0 isn't plain r²SCAN's, whose self-interaction tends to spread a carrier. The trapped hole's energy is taken from its orbital, as calculated in the same structure without that carrier.", "At a charge of −1, it has 4 O at 1.94 to 2.02 Å, where Ga had 4 O at 1.85 to 1.90 Å. At a charge of 0, with one unpaired electron and 93% of the atoms' spin on two O, it has 4 O at 1.96 Å, where Ga had 4 O at 1.85 to 1.90 Å. At a charge of +1, it has 4 O at 1.89 to 1.96 Å, where Ga had 4 O at 1.85 to 1.90 Å, and lies 0.5 Å off the site, and one O atom has moved 1.1 Å off its site, and two O have formed a bond of 1.54 Å.", "With self-interaction taken out, the study in r²SCAN traps a hole 1.94 eV from the valence-band top, at a charge of 0. Methods can differ by half an eV or more on such a carrier, even on one structure.", "No starting structure put a second hole into the first one's distortion, so a state with two may lie lower than any here, which would deepen its level or add one.", "In the study in r²SCAN, the last hole at a charge of +1 is bound hardly more deeply, if at all, than one that traps itself in the perfect crystal, which gains 0.78 eV with its self-interaction avoided. So it may belong or pass to the host, and that charge may not be stable. HSE06 often makes so wide a gap too narrow, by a few tenths of an eV or, in the widest, by over 2 eV, so levels may lie further from one edge or both than is given, and one just inside the true gap may be missed."]}, "run_times": {"this_property": ["Our DFT code, r²SCAN single point (68 atoms, 12 k-points): 8 s on 16 vCPUs (AMD EPYC).", "Our DFT code, HSE06 single point with band energies (68 atoms, 12 k-points, bands at 1 k-point): 4.1 min on 32 vCPUs (AMD EPYC).", "Our DFT code, r²SCAN single point with band energies (68 atoms, 24 k-points, bands at 4 k-points): 17 s on 16 vCPUs (AMD EPYC).", "Our DFT code, r²SCAN DFPT Γ-point phonons, permittivity and Born charges with their ground state (68 atoms, 12 k-points, further k-points of its own for the field's response): 6.3 min on 16 vCPUs (AMD EPYC).", "pydefect, finite-size charge corrections, 22 runs: 1 to 3 s each on 4 vCPUs (AMD EPYC), summing to 46 s.", "Its runs, timed or not, include those on the perfect crystal, and the semilocal search for the defect's structures."]}}